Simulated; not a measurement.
{"formula": "MnUI6", "space_group": "P-31m", "property": "effective masses", "method": {"name": "r²SCAN+U+rVV10 without spin–orbit coupling or phonons, as the bare bands' conductivity masses, averaged over each edge's carriers at 300 K", "program": "The DFT code and BoltzTraP2 26.3.1"}, "notes": ["A carrier's mass is the harmonic mean over directions.", "The distance to the next band is the least at one k-point, among the states within 0.1 eV of the edge.", "The masses are averaged over magnetic domains.", "The moments are held in their order, which a real crystal may have lost at 300 K. Another order, even of nearly the same energy, can halve or double a heavy mass.", "These masses can depend strongly on the U, and with the same U two codes differed by a quarter in one of our tests. Real carriers in such a crystal may hop as small polarons, which are left out.", "In reality an actinide's 5f bands are much changed by spin–orbit coupling and by correlation, which are left out, so the figures for any edge that is made of them are only a rough guide.", "The remaining notes are on the crystal's structure and ground state.", "A partly filled 5f shell has several states in r²SCAN, and a calculation can end in one that is up to 0.1 eV per atom above the lowest, with another gap and another ranking of the magnetic orders. An order of the 5f electrons can distort a crystal far more here than it really does: in our tests it strained a cubic one by 3.5%.", "The ground state's moments on uranium are the spins alone, without the orbital moments that spin–orbit coupling brings. The real moments on uranium, and their order, may be quite different, or they may vanish.", "r²SCAN puts the filled 5f levels of uranium too high and the empty ones too low, so the real gap may be much wider than r²SCAN's, as it was by 1.5 to 2 eV in our tests of three dioxides.", "With spin–orbit coupling a gap in r²SCAN+U+rVV10 is usually too narrow, so it needn't be nearer the real one than the gap without.", "r²SCAN+U+rVV10 can choose the wrong magnetic order, or give one to a crystal that really has none."], "caution": "Some of these results are doubtful; see the notes after them.", "values": {"electron_mass_mₑ": 7.6, "electron_masses_by_direction_mₑ": {"in the ab plane": 8.0, "along c": 6.8}, "electron_density_of_states_mass_mₑ": 6.2, "effective_density_of_conduction_states_at_300_K_per_cm3": 3.8e+20, "distance_to_the_next_conduction_band_of_its_spin_eV": 0.0, "hole_mass_mₑ": 6.0, "hole_masses_by_direction_mₑ": {"in the ab plane": 7.4, "along c": 4.3}, "hole_density_of_states_mass_mₑ": 5.0, "effective_density_of_valence_states_at_300_K_per_cm3": 2.8e+20, "distance_to_the_next_valence_band_of_its_spin_eV": 0.07}, "structure": {"cell": {"a": 7.269, "c": 7.154}, "sites": [["Mn", "1a", 0, 0, 0], ["U", "1b", 0, 0, 0.5], ["I", "6k", 0.3254, 0, 0.24]], "relaxed_in": "r²SCAN+U+rVV10 (U = 1.7 eV on Mn)", "starting_structure": "a calculated one from the Alexandria database"}, "ground_state": {"method": "r²SCAN+U+rVV10", "program": "dft", "energy_above_hull_meV_per_atom": 3, "magnetic_order": "antiferromagnetic", "kind_of_order_is_decided_in_this_method": false}, "notes_on_the_results": {"notes": ["The gap of these bands, 0.86 eV, is well under HSE06's, 2.41, so their edges may be other states than the real ones, or have other shapes.", "The magnetic cell is twice as large as the crystal's primitive cell. That folds the bands, so the next band can be the same one, brought from another wavevector.", "The remaining notes are on the crystal's structure and ground state.", "The crystal's relaxation began in space group C2/m with 8 atoms in the primitive cell, and ended within 0.03 Å of the higher symmetry of space group P-31m.", "The magnetic order is undecided, since the lowest states are too close to rank with confidence.", "The gap depends on the order: in r²SCAN+U+rVV10 and on the same k-points, another state, with a net moment of 3.0 μB per formula unit, has a gap that is 0.06 eV narrower.", "The ground state's band edges weren't searched for again with spin–orbit coupling, so its gap with that may be too wide."], "on_the_method": {"known_error": "We have no test on magnets or on bands as narrow as its electrons' and holes', whose masses depend strongly on the functional and the U, and whose real carriers often hop as small polarons."}}, "run_times": {"this_property": ["r²SCAN+U+rVV10 single point with band energies, with its SCF unconverged, 2 runs (16 atoms, 96 k-points, bands at 46 k-points, spin-polarised): 9.6 to 14 min each on 16 vCPUs.", "r²SCAN+U+rVV10 single point with band energies, 2 runs (16 atoms, 96 k-points, bands at 46 k-points, spin-polarised): 5.0 to 9.1 min each on 16 vCPUs.", "r²SCAN+U+rVV10 single point with band energies, 5 runs (16 atoms, 96 k-points, spin-polarised): from 23 min (bands at 46 k-points) to 39 min (bands at 320 k-points) on 32 vCPUs (Intel Xeon), summing to 2.5 h.", "BoltzTraP2, band interpolation and Boltzmann transport (16 atoms, 8 bands, 456 irreducible k-points): 5 s on 4 vCPUs (Intel Xeon).", "Together these used 91 vCPU-hours."]}}